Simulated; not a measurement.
{"formula": "Na2CuHgCl6", "space_group": "P1", "property": "relaxed structure and formation energy", "method": {"name": "r²SCAN+rVV10", "program": "dft"}, "notes": ["A learned potential took the relaxation's first steps, and DFT finished it. No distortion of lower symmetry was looked for, except any that an order of spins or orbitals brings, so the crystal may be unstable against one.", "The values with spin–orbit coupling rest on a further run, with no atom moved and the spins started along c. All the others leave it out.", "The hull is built from a list of measured and predicted phases of these elements, in the same method. Most of those were relaxed by a learned potential and then loosely by DFT, which in a few left the potential's cell as it was.", "In our tests the cohesive energies of 22 transition metals missed by 0.4 eV per atom on average, and a compound carries its elements' errors in proportion.", "A label such as Na1 counts that element's sites, in the structure's order.", "The formation energy is relative to bcc Na, fcc Cu, solid Hg and Cl₂ molecules.", "Our list of phases has no other structure of this formula, so none was compared.", "r²SCAN binds monovalent Cu in halides too weakly against divalent Cu and the metal, by 0.3 to 0.5 eV for each Cu atom in our tests against measurement. So it makes the real CuCl, CuBr and CuI unstable, and halides with less Cu too stable.", "Its gap is called direct or indirect in the zone of the magnetic cell, which is twice as large as the crystal's primitive cell and folds its bands.", "Without a U, the gap in r²SCAN+rVV10 of a compound with moments on an open d shell can be several times too narrow.", "r²SCAN+rVV10 can choose the wrong magnetic order, or give one to a crystal that really has none."], "structure": {"cell": {"a": 6.522, "b": 6.705, "c": 6.95, "alpha": 66.38, "beta": 63.89, "gamma": 64}, "sites": [["Na", "1a", 0, 0, 0], ["Na", "1a", 0.4656, 0.5218, 0.5264], ["Cu", "1a", 0.6779, 0.6829, 0.9419], ["Hg", "1a", 0.187, 0.2007, 0.4152], ["Cl", "1a", 0.3216, 0.604, 0.164], ["Cl", "1a", 0.4065, 0.0951, 0.6625], ["Cl", "1a", 0.5908, 0.895, 0.1767], ["Cl", "1a", 0.7666, 0.4401, 0.7421], ["Cl", "1a", 0.9164, 0.2946, 0.2247], ["Cl", "1a", 1.0141, 0.7896, 0.7188]], "relaxed_in": "r²SCAN+rVV10", "before_relaxation": {"source": "a calculated one from the Alexandria database", "space_group": "P1", "cell": {"a": 6.676, "b": 6.882, "c": 7.152, "alpha": 68.56, "beta": 63.78, "gamma": 65.64}, "sites": [["Na", "1a", 0, 0, 0], ["Na", "1a", 0.4527, 0.546, 0.5281], ["Cu", "1a", 0.6714, 0.6872, 0.9495], ["Hg", "1a", 0.1709, 0.2212, 0.4131], ["Cl", "1a", 0.3164, 0.6198, 0.1628], ["Cl", "1a", 0.3829, 0.1275, 0.6467], ["Cl", "1a", 0.59, 0.8952, 0.1813], ["Cl", "1a", 0.7496, 0.4494, 0.7527], ["Cl", "1a", 0.9161, 0.2989, 0.2273], ["Cl", "1a", 0.9968, 0.798, 0.7243]]}}, "values": {"formation_energy_eV_per_atom": -1.315, "energy_above_hull_meV_per_atom": 38, "cohesive_energy_eV_per_atom": 2.82, "band_gap_eV": 1.19, "gap_is_direct": false, "least_direct_gap_eV": 1.23, "density_g_per_cm3": 3.66, "volume_Å3_per_atom": 23.7, "magnetic_order": "antiferromagnetic", "kind_of_order_is_decided_in_this_method": true, "net_moment_μB_per_formula_unit": 0.0, "formation_energy_with_spin_orbit_eV_per_atom": -1.313, "band_gap_with_spin_orbit_eV": 1.17, "dimensions_of_bonding": 3, "is_polar": true, "nearest_neighbours_Å": {"Cu–Cl": 2.28, "Hg–Cl": 2.38, "Na–Cl": 2.68}, "neighbours": {"Na1": "6 Cl at 2.68 to 2.91 Å [NaCl₆ octahedron, angles 73 to 104°]", "Na2": "6 Cl at 2.72 to 2.93 Å [NaCl₆ octahedron, angles 69 to 110°]", "Cu": "6 Cl (4 at 2.28 to 2.31 and 2 at 2.85 to 3.00 Å) [CuCl₆ octahedron, uneven bonds, angles 87 to 95°]", "Hg": "6 Cl (2 at 2.38 to 2.41 and 4 at 2.83 to 3.05 Å, the nearest two 171° apart)", "Cl1, Cl3, Cl4 and Cl6": "1 Cu at 2.28 to 2.31 Å, 2 Na at 2.68 to 2.91 Å and 1 Hg at 2.83 to 3.05 Å", "Cl2 and Cl5": "1 Hg at 2.38 to 2.41 Å, 2 Na at 2.72 to 2.93 Å and 1 Cu at 2.85 to 3.00 Å"}, "shortest_distances_of_other_pairs_Å": {"Na–Cu": 3.53, "Na–Hg": 3.54}, "lowest_mixture_of_other_formulas": [{"formula": "NaCl", "space_group": "Fm-3m", "share_of_atoms": 0.4, "formation_energy_eV_per_atom": -2.147, "structure_is_from": "the Materials Project"}, {"formula": "CuCl2", "space_group": "C2/m", "share_of_atoms": 0.3, "formation_energy_eV_per_atom": -0.804, "structure_is_from": "the Materials Project"}, {"formula": "HgCl2", "space_group": "Pnma", "share_of_atoms": 0.3, "formation_energy_eV_per_atom": -0.845, "structure_is_from": "the Materials Project"}], "energy_above_that_mixture_meV_per_atom": 38}, "notes_on_the_results": {"notes": ["Through its 6 Cl, Na1 shares a face with 1 Hg, edges with 3 Cu, and corners with 6 Na (Na–Cl–Na 114 to 130°) and 3 Hg. Through its 6 Cl, Na2 shares a face with 1 Cu, edges with 3 Hg, and corners with 6 Na (Na–Cl–Na 114 to 130°) and 3 Cu. Through its 6 Cl, Cu shares a face with 1 Na, edges with 3 Na, and corners with 3 Na and 6 Hg. Through its 6 Cl, Hg shares a face with 1 Na, edges with 3 Na, and corners with 3 Na and 6 Cu."], "on_the_method": {"known_error": "On compounds with a large volume per atom in our tests, it missed measured formation enthalpies by 0.06 eV per atom and volumes by 1.7% on average. Its competing phases and elements may have used any of our builds. Put on one zero, their energies agreed within 0.13 meV per atom in nine of ten, but about one magnetic run in fifty ended in another state."}}, "run_times": {"relaxation_and_ground_state": ["The learned potential PET-MAD, first guess at the structure, which DFT may not use (10 atoms): 14 s on 4 vCPUs (AMD EPYC).", "r²SCAN+rVV10 single point, 15 runs (spin-polarised): from 9 s (10 atoms, 48 k-points, light settings) to 45 s (20 atoms, 90 k-points) on 16 vCPUs (Intel Xeon), summing to 4.6 min.", "r²SCAN+rVV10 single point (10 atoms, 48 k-points, light settings): 17 s on 4 vCPUs (Intel Xeon).", "r²SCAN+rVV10 relaxation (10 atoms, 48 k-points, spin-polarised, 6 steps): 18 s on 16 vCPUs (Intel Xeon).", "r²SCAN+rVV10 single point with band energies, 4 runs (20 atoms, spin-polarised): from 20 s (18 k-points, bands at 16 k-points) to 2.3 min (90 k-points, bands at 114 k-points) on 16 vCPUs (Intel Xeon), summing to 4.8 min.", "r²SCAN+rVV10+SOC single point with band energies (20 atoms, 18 k-points, bands at 16 k-points): 88 s on 16 vCPUs (Intel Xeon).", "Together these used 3.0 vCPU-hours."]}}